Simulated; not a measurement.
{"material": "amorphous Lu₀.₈Sc₀.₂O₁.₅ on GaN", "family": "amorphous insulators on GaN and silicon carbide", "design": {"channel": "GaN", "host": "Lu", "guest": "Sc", "share": 0.2, "nitrogen": 0}, "what": "one periodic stack of amorphous Lu₀.₈Sc₀.₂O₁.₅ and GaN(0001), with two interfaces", "formula": "Ga120Lu32Sc8H18N120O69", "method": "Quenched from the melt with the learned potential PET-MAD, and partly relaxed in r²SCAN with the channel's inner planes held. The barriers use this stack's line-up, HSE06 edges for the channel, and dielectric-dependent PBE0 edges for the vibrating glass. The channel is two mirrored halves, whose backs are capped with hydrogen and face each other across a gap.", "check_against_measurements": {"summary": "Barriers for holes were compared with 18 photoemission values from three groups, mostly of simple oxides on GaN. A change of insulator within one group's values was 0.63 eV off, against 1.03 eV for predicting no change, but among the metal oxides alone it was hardly better than predicting no change. Barriers for electrons failed the same check (1.6 eV off, no better than no change), and oxynitrides, the interface's own dipole and the other properties are unchecked.", "properties": {"barrier for holes": {"bar": "missed, with an error in a change of 0.63 eV, where 0.5 was allowed and predicting no change gives 1.03", "least_change_taken_as_resolved": "0.65 eV"}}, "failed": {"barrier for electrons": "an error in a change of 1.63 eV, against a bar of 0.50 and 1.60 for predicting no change"}}, "known_limit": "Against 12 measured cases on GaN and SiC, ten of this method's conduction edges were within about 0.8 eV, as often high as low. MgO's was about 3 eV too low, and that of an oxide of Al and Ti 1.5 eV too high. So a change in the barrier for electrons between insulators was no better than predicting none.", "caveats": ["By our own rule, a cell is partly crystallised if its cations' strongest Bragg peak is over half a perfect crystal's. Glassy ones have 0.15 to 0.4 of it, and some lie between.", "The hybrid's gaps of these glasses can miss those of real films by about 2 eV either way. Silica's is 9.9 eV against a measured 8.9 (Afanas'ev and Stesmans, 2000), and MgO's barriers on GaN are 2.3 eV for holes and 0.1 for electrons, against a measured 1.2 and 2.8 (Supardan and colleagues, 2019)."], "quench_ps": 13.8, "partly_crystallised": false, "strongest_bragg_peak_of_the_cations": 0.271, "barriers_ev": {"electrons": 1.012, "holes": 1.597}, "r2scan_gap_at_one_k_point_ev": 2.099, "largest_force_left_ev_angstrom": 0.065, "structure_from_learned_potential": {"lattice_angstrom": [[9.567, 5.524, 0.0], [-9.567, 5.524, 0.0], [0.0, 0.0, 44.871]], "sites_fractional": [["Ga", 0.9965, 0.4987, 0.6256], ["Ga", 0.1667, 0.8365, 0.627], ["Ga", 0.9955, 0.9966, 0.6234], ["Ga", 0.1613, 0.3269, 0.6258], ["Ga", 0.3268, 0.6615, 0.6225], ["Ga", 0.3295, 0.1653, 0.6255], ["Ga", 0.4973, 0.5065, 0.6246], ["Ga", 0.6602, 0.8385, 0.625], ["Ga", 0.4932, 0.9986, 0.6245], ["Ga", 0.6622, 0.3323, 0.6251], ["Ga", 0.831, 0.669, 0.6246], ["Ga", 0.8321, 0.1683, 0.6233], ["N", 0.1606, 0.6678, 0.6113], ["N", 0.3292, 0.0005, 0.6105], ["N", 0.164, 0.1636, 0.6107], ["N", 0.3272, 0.4939, 0.6101], ["N", 0.4928, 0.8324, 0.6099], ["N", 0.4972, 0.3359, 0.6117], ["N", 0.6658, 0.6722, 0.611], ["N", 0.829, 0.9996, 0.61], ["N", 0.6622, 0.1665, 0.611], ["N", 0.8291, 0.4994, 0.6117], ["N", 0.9991, 0.8309, 0.6106], ["N", 0.999, 0.335, 0.6104], ["Ga", 0.1653, 0.6673, 0.5676], ["Ga", 0.3324, 0.9998, 0.5674], ["Ga", 0.1668, 0.1668, 0.5674], ["Ga", 0.3323, 0.4985, 0.567], ["Ga", 0.4995, 0.8335, 0.5669], ["Ga", 0.4995, 0.3335, 0.5678], ["Ga", 0.6667, 0.6676, 0.5674], ["Ga", 0.8327, 0.9996, 0.5669], ["Ga", 0.666, 0.1666, 0.5673], ["Ga", 0.833, 0.4999, 0.5677], ["Ga", 0.0006, 0.8329, 0.5674], ["Ga", 0.0006, 0.334, 0.5672], ["N", 0.0, 0.5, 0.5531], ["N", 0.1667, 0.8333, 0.5531], ["N", 0.0, 0.0, 0.5531], ["N", 0.1667, 0.3333, 0.5531], ["N", 0.3333, 0.6667, 0.5531], ["N", 0.3333, 0.1667, 0.5531], ["N", 0.5, 0.5, 0.5531], ["N", 0.6667, 0.8333, 0.5531], ["N", 0.5, 0.0, 0.5531], ["N", 0.6667, 0.3333, 0.5531], ["N", 0.8333, 0.6667, 0.5531], ["N", 0.8333, 0.1667, 0.5531], ["Ga", 0.0, 0.5, 0.5095], ["Ga", 0.1667, 0.8333, 0.5095], ["Ga", 0.0, 0.0, 0.5095], ["Ga", 0.1667, 0.3333, 0.5095], ["Ga", 0.3333, 0.6667, 0.5095], ["Ga", 0.3333, 0.1667, 0.5095], ["Ga", 0.5, 0.5, 0.5095], ["Ga", 0.6667, 0.8333, 0.5095], ["Ga", 0.5, 0.0, 0.5095], ["Ga", 0.6667, 0.3333, 0.5095], ["Ga", 0.8333, 0.6667, 0.5095], ["Ga", 0.8333, 0.1667, 0.5095], ["N", 0.1667, 0.6667, 0.4953], ["N", 0.3333, 1.0, 0.4953], ["N", 0.1667, 0.1667, 0.4953], ["N", 0.3333, 0.5, 0.4953], ["N", 0.5, 0.8333, 0.4953], ["N", 0.5, 0.3333, 0.4953], ["N", 0.6667, 0.6667, 0.4953], ["N", 0.8333, 1.0, 0.4953], ["N", 0.6667, 0.1667, 0.4953], ["N", 0.8333, 0.5, 0.4953], ["N", 0.0, 0.8333, 0.4953], ["N", 1.0, 0.3333, 0.4953], ["Ga", 0.1667, 0.6667, 0.4516], ["Ga", 0.3333, 1.0, 0.4516], ["Ga", 0.1667, 0.1667, 0.4516], ["Ga", 0.3333, 0.5, 0.4516], ["Ga", 0.5, 0.8333, 0.4516], ["Ga", 0.5, 0.3333, 0.4516], ["Ga", 0.6667, 0.6667, 0.4516], ["Ga", 0.8333, 1.0, 0.4516], ["Ga", 0.6667, 0.1667, 0.4516], ["Ga", 0.8333, 0.5, 0.4516], ["Ga", 0.0, 0.8333, 0.4516], ["Ga", 1.0, 0.3333, 0.4516], ["N", 0.0, 0.5, 0.4374], ["N", 0.1667, 0.8333, 0.4374], ["N", 0.0, 0.0, 0.4374], ["N", 0.1667, 0.3333, 0.4374], ["N", 0.3333, 0.6667, 0.4374], ["N", 0.3333, 0.1667, 0.4374], ["N", 0.5, 0.5, 0.4374], ["N", 0.6667, 0.8333, 0.4374], ["N", 0.5, 0.0, 0.4374], ["N", 0.6667, 0.3333, 0.4374], ["N", 0.8333, 0.6667, 0.4374], ["N", 0.8333, 0.1667, 0.4374], ["Ga", 0.0, 0.5, 0.3938], ["Ga", 0.1667, 0.8333, 0.3938], ["Ga", 0.0, 0.0, 0.3938], ["Ga", 0.1667, 0.3333, 0.3938], ["Ga", 0.3333, 0.6667, 0.3938], ["Ga", 0.3333, 0.1667, 0.3938], ["Ga", 0.5, 0.5, 0.3938], ["Ga", 0.6667, 0.8333, 0.3938], ["Ga", 0.5, 0.0, 0.3938], ["Ga", 0.6667, 0.3333, 0.3938], ["Ga", 0.8333, 0.6667, 0.3938], ["Ga", 0.8333, 0.1667, 0.3938], ["N", 0.1667, 0.6667, 0.3795], ["N", 0.3333, 1.0, 0.3795], ["N", 0.1667, 0.1667, 0.3795], ["N", 0.3333, 0.5, 0.3795], ["N", 0.5, 0.8333, 0.3795], ["N", 0.5, 0.3333, 0.3795], ["N", 0.6667, 0.6667, 0.3795], ["N", 0.8333, 1.0, 0.3795], ["N", 0.6667, 0.1667, 0.3795], ["N", 0.8333, 0.5, 0.3795], ["N", 0.0, 0.8333, 0.3795], ["N", 1.0, 0.3333, 0.3795], ["H", 0.3333, 1.0, 0.3568], ["H", 0.1667, 0.1667, 0.3568], ["H", 0.3333, 0.5, 0.3568], ["H", 0.5, 0.8333, 0.3568], ["H", 0.6667, 0.6667, 0.3568], ["H", 0.6667, 0.1667, 0.3568], ["H", 0.8333, 0.5, 0.3568], ["H", 0.0, 0.8333, 0.3568], ["H", 1.0, 0.3333, 0.3568], ["Ga", 0.0021, 0.5026, 0.9996], ["Ga", 0.172, 0.8358, 0.9999], ["Ga", 0.0106, 0.0001, 0.9999], ["Ga", 0.1682, 0.3337, 0.9985], ["Ga", 0.3321, 0.6677, 0.9971], ["Ga", 0.3362, 0.1725, 0.999], ["Ga", 0.4989, 0.5029, 0.0008], ["Ga", 0.6616, 0.829, 0.0015], ["Ga", 0.5099, 0.0073, 0.9973], ["Ga", 0.6679, 0.3356, 0.0018], ["Ga", 0.8384, 0.6709, 0.0022], ["Ga", 0.8375, 0.1709, 0.0018], ["N", 0.1695, 0.6685, 0.0139], ["N", 0.3395, 0.0058, 0.0126], ["N", 0.1706, 0.1707, 0.0143], ["N", 0.3328, 0.5026, 0.0137], ["N", 0.497, 0.8353, 0.0134], ["N", 0.5003, 0.3369, 0.0145], ["N", 0.6674, 0.666, 0.015], ["N", 0.8356, 0.9984, 0.0133], ["N", 0.6701, 0.1693, 0.0151], ["N", 0.8365, 0.5018, 0.0151], ["N", 0.0065, 0.8344, 0.0154], ["N", 0.0051, 0.3373, 0.0142], ["Ga", 0.1675, 0.6669, 0.0573], ["Ga", 0.3346, 0.001, 0.0569], ["Ga", 0.1675, 0.1676, 0.0576], ["Ga", 0.3328, 0.5006, 0.0573], ["Ga", 0.4985, 0.8335, 0.0572], ["Ga", 0.4995, 0.3335, 0.0579], ["Ga", 0.6666, 0.6662, 0.0583], ["Ga", 0.834, 0.9996, 0.0574], ["Ga", 0.6664, 0.1662, 0.0581], ["Ga", 0.8343, 0.5, 0.0582], ["Ga", 0.0015, 0.8338, 0.0583], ["Ga", 0.0014, 0.3344, 0.0577], ["N", 0.0, 0.5, 0.0721], ["N", 0.1667, 0.8333, 0.0721], ["N", 0.0, 0.0, 0.0721], ["N", 0.1667, 0.3333, 0.0721], ["N", 0.3333, 0.6667, 0.0721], ["N", 0.3333, 0.1667, 0.0721], ["N", 0.5, 0.5, 0.0721], ["N", 0.6667, 0.8333, 0.0721], ["N", 0.5, 0.0, 0.0721], ["N", 0.6667, 0.3333, 0.0721], ["N", 0.8333, 0.6667, 0.0721], ["N", 0.8333, 0.1667, 0.0721], ["Ga", 0.0, 0.5, 0.1158], ["Ga", 0.1667, 0.8333, 0.1158], ["Ga", 0.0, 0.0, 0.1158], ["Ga", 0.1667, 0.3333, 0.1158], ["Ga", 0.3333, 0.6667, 0.1158], ["Ga", 0.3333, 0.1667, 0.1158], ["Ga", 0.5, 0.5, 0.1158], ["Ga", 0.6667, 0.8333, 0.1158], ["Ga", 0.5, 0.0, 0.1158], ["Ga", 0.6667, 0.3333, 0.1158], ["Ga", 0.8333, 0.6667, 0.1158], ["Ga", 0.8333, 0.1667, 0.1158], ["N", 0.1667, 0.6667, 0.13], ["N", 0.3333, 1.0, 0.13], ["N", 0.1667, 0.1667, 0.13], ["N", 0.3333, 0.5, 0.13], ["N", 0.5, 0.8333, 0.13], ["N", 0.5, 0.3333, 0.13], ["N", 0.6667, 0.6667, 0.13], ["N", 0.8333, 1.0, 0.13], ["N", 0.6667, 0.1667, 0.13], ["N", 0.8333, 0.5, 0.13], ["N", 0.0, 0.8333, 0.13], ["N", 1.0, 0.3333, 0.13], ["Ga", 0.1667, 0.6667, 0.1736], ["Ga", 0.3333, 1.0, 0.1736], ["Ga", 0.1667, 0.1667, 0.1736], ["Ga", 0.3333, 0.5, 0.1736], ["Ga", 0.5, 0.8333, 0.1736], ["Ga", 0.5, 0.3333, 0.1736], ["Ga", 0.6667, 0.6667, 0.1736], ["Ga", 0.8333, 1.0, 0.1736], ["Ga", 0.6667, 0.1667, 0.1736], ["Ga", 0.8333, 0.5, 0.1736], ["Ga", 0.0, 0.8333, 0.1736], ["Ga", 1.0, 0.3333, 0.1736], ["N", 0.0, 0.5, 0.1879], ["N", 0.1667, 0.8333, 0.1879], ["N", 0.0, 0.0, 0.1879], ["N", 0.1667, 0.3333, 0.1879], ["N", 0.3333, 0.6667, 0.1879], ["N", 0.3333, 0.1667, 0.1879], ["N", 0.5, 0.5, 0.1879], ["N", 0.6667, 0.8333, 0.1879], ["N", 0.5, 0.0, 0.1879], ["N", 0.6667, 0.3333, 0.1879], ["N", 0.8333, 0.6667, 0.1879], ["N", 0.8333, 0.1667, 0.1879], ["Ga", 0.0, 0.5, 0.2315], ["Ga", 0.1667, 0.8333, 0.2315], ["Ga", 0.0, 0.0, 0.2315], ["Ga", 0.1667, 0.3333, 0.2315], ["Ga", 0.3333, 0.6667, 0.2315], ["Ga", 0.3333, 0.1667, 0.2315], ["Ga", 0.5, 0.5, 0.2315], ["Ga", 0.6667, 0.8333, 0.2315], ["Ga", 0.5, 0.0, 0.2315], ["Ga", 0.6667, 0.3333, 0.2315], ["Ga", 0.8333, 0.6667, 0.2315], ["Ga", 0.8333, 0.1667, 0.2315], ["N", 0.1667, 0.6667, 0.2458], ["N", 0.3333, 1.0, 0.2458], ["N", 0.1667, 0.1667, 0.2458], ["N", 0.3333, 0.5, 0.2458], ["N", 0.5, 0.8333, 0.2458], ["N", 0.5, 0.3333, 0.2458], ["N", 0.6667, 0.6667, 0.2458], ["N", 0.8333, 1.0, 0.2458], ["N", 0.6667, 0.1667, 0.2458], ["N", 0.8333, 0.5, 0.2458], ["N", 0.0, 0.8333, 0.2458], ["N", 1.0, 0.3333, 0.2458], ["H", 0.3333, 1.0, 0.2685], ["H", 0.1667, 0.1667, 0.2685], ["H", 0.3333, 0.5, 0.2685], ["H", 0.5, 0.8333, 0.2685], ["H", 0.6667, 0.6667, 0.2685], ["H", 0.6667, 0.1667, 0.2685], ["H", 0.8333, 0.5, 0.2685], ["H", 0.0, 0.8333, 0.2685], ["H", 1.0, 0.3333, 0.2685], ["Sc", 0.0641, 0.6606, 0.7539], ["O", 0.498, 0.3622, 0.9034], ["O", 0.4219, 0.2368, 0.7289], ["Lu", 0.837, 0.5079, 0.6935], ["O", 0.335, 0.4989, 0.9041], ["O", 0.2437, 0.7789, 0.7723], ["O", 0.0782, 0.4861, 0.7659], ["O", 0.1844, 0.8364, 0.9583], ["O", 0.8328, 0.6745, 0.6668], ["O", 0.6632, 0.3419, 0.9613], ["Sc", 0.3242, 0.6204, 0.8684], ["Lu", 0.1521, 0.4796, 0.6891], ["O", 0.4902, 0.9832, 0.7207], ["O", 0.5106, 0.0861, 0.8366], ["Lu", 0.3711, 0.4327, 0.8136], ["O", 0.5502, 0.1001, 0.7768], ["Lu", 0.7085, 0.1682, 0.8147], ["Lu", 0.6135, 0.3057, 0.7599], ["O", 0.8289, 0.1645, 0.6641], ["O", 0.8059, 0.3678, 0.7884], ["O", 0.1761, 0.8656, 0.6684], ["O", 0.3469, 0.1746, 0.6668], ["Lu", 0.4983, 0.2216, 0.8684], ["O", 0.3509, 0.994, 0.8899], ["Lu", 0.6678, 0.1463, 0.6914], ["Lu", 0.8987, 0.4486, 0.8746], ["O", 0.8536, 0.8547, 0.7185], ["O", 0.4763, 0.7816, 0.8943], ["O", 0.8249, 0.4855, 0.9134], ["Lu", 0.1662, 0.7993, 0.8648], ["O", 0.136, 0.3017, 0.6664], ["O", 0.1101, 0.0979, 0.7813], ["Lu", 0.9426, 0.8903, 0.7619], ["O", 0.6505, 0.1636, 0.8908], ["O", 0.0764, 0.2762, 0.7256], ["Lu", 0.901, 0.2707, 0.7515], ["O", 0.8181, 0.9715, 0.9021], ["O", 0.1964, 0.925, 0.8262], ["Lu", 0.8011, 0.5797, 0.8137], ["O", 0.987, 0.487, 0.6672], ["Lu", 0.6741, 0.5123, 0.9377], ["O", 0.6913, 0.9925, 0.8452], ["Lu", 0.1536, 0.0833, 0.8272], ["O", 0.6471, 0.8165, 0.9603], ["Sc", 0.5184, 0.9597, 0.8734], ["Sc", 0.8669, 0.841, 0.8813], ["Lu", 0.8388, 0.9878, 0.9471], ["O", 0.9837, 0.0284, 0.8548], ["O", 0.7397, 0.7799, 0.782], ["Lu", 0.3469, 0.0123, 0.9378], ["O", 0.6521, 0.5227, 0.719], ["O", 0.5039, 0.8179, 0.7864], ["Lu", 0.8805, 0.1365, 0.872], ["O", 0.8437, 0.6713, 0.9612], ["O", 0.1378, 0.6051, 0.8892], ["Lu", 0.678, 0.7118, 0.6908], ["O", 0.6309, 0.8412, 0.6658], ["O", 0.7937, 0.0947, 0.7808], ["O", 0.3081, 0.6349, 0.6626], ["O", 0.5355, 0.7304, 0.727], ["O", 0.6845, 0.6749, 0.9058], ["Lu", 0.3253, 0.0238, 0.6986], ["Lu", 0.3264, 0.645, 0.7601], ["Lu", 0.1391, 0.4713, 0.9298], ["O", 0.9495, 0.3134, 0.9029], ["Sc", 0.4948, 0.6896, 0.9318], ["O", 0.7793, 0.0863, 0.7219], ["O", 0.9891, 0.5993, 0.8369], ["O", 0.1805, 0.3362, 0.9568], ["O", 0.3399, 0.1839, 0.9568], ["O", 0.4809, 0.9965, 0.6657], ["Lu", 0.2213, 0.2175, 0.7442], ["O", 0.5282, 0.037, 0.9563], ["Lu", 0.7517, 0.2559, 0.9331], ["O", 0.1388, 0.0138, 0.7213], ["Lu", 0.034, 0.4628, 0.8129], ["O", 0.3511, 0.7962, 0.8453], ["O", 0.3636, 0.4641, 0.7657], ["Lu", 0.4402, 0.7991, 0.6916], ["O", 0.0145, 0.9893, 0.9598], ["Sc", 0.345, 0.3465, 0.9346], ["O", 0.4884, 0.6103, 0.8404], ["O", 0.3495, 0.2617, 0.8386], ["Lu", 0.5953, 0.6049, 0.7561], ["Lu", 0.3728, 0.9213, 0.8054], ["O", 0.7658, 0.3274, 0.725], ["O", 0.5999, 0.4621, 0.7879], ["Lu", 0.6472, 0.8097, 0.8208], ["Lu", 0.9541, 0.1159, 0.6913], ["O", 0.6577, 0.3309, 0.668], ["O", 0.9761, 0.9754, 0.6637], ["O", 0.8955, 0.2965, 0.8407], ["O", 0.7662, 0.7168, 0.8446], ["Sc", 0.0058, 0.8466, 0.6913], ["O", 0.4921, 0.5075, 0.9581], ["O", 0.942, 0.7086, 0.7776], ["O", 0.5111, 0.5291, 0.6657], ["O", 0.0093, 0.5109, 0.9584], ["Lu", 0.5901, 0.5399, 0.8714], ["Lu", 0.0043, 0.6845, 0.9352], ["O", 0.2167, 0.4751, 0.8292], ["O", 0.8429, 0.1708, 0.9607], ["O", 0.6857, 0.4233, 0.852], ["O", 0.0107, 0.7948, 0.8941], ["Sc", 0.6185, 0.9726, 0.7543], ["Lu", 0.4964, 0.3594, 0.688], ["O", 0.3265, 0.6508, 0.9557], ["O", 0.2513, 0.6535, 0.7189], ["O", 0.9919, 0.6828, 0.7159]]}, "structure_after_r2scan": {"lattice_angstrom": [[9.567, 5.524, 0.0], [-9.567, 5.524, 0.0], [0.0, 0.0, 44.871]], "sites_fractional": [["Ga", 0.9976, 0.497, 0.6256], ["Ga", 0.1675, 0.8359, 0.6273], ["Ga", 0.9942, 0.9935, 0.6251], ["Ga", 0.1621, 0.3281, 0.6255], ["Ga", 0.3275, 0.6617, 0.6234], ["Ga", 0.3295, 0.1643, 0.6258], ["Ga", 0.4977, 0.5045, 0.6245], ["Ga", 0.6609, 0.8384, 0.6249], ["Ga", 0.4934, 0.9977, 0.625], ["Ga", 0.6627, 0.3303, 0.6252], ["Ga", 0.8327, 0.6665, 0.6245], ["Ga", 0.8328, 0.1678, 0.6229], ["N", 0.1615, 0.6671, 0.6116], ["N", 0.33, 0.0001, 0.6108], ["N", 0.1623, 0.1617, 0.6115], ["N", 0.3286, 0.4951, 0.6104], ["N", 0.4932, 0.8317, 0.6103], ["N", 0.4977, 0.3346, 0.6118], ["N", 0.6669, 0.6713, 0.6114], ["N", 0.8306, 0.9989, 0.6104], ["N", 0.6623, 0.1648, 0.6109], ["N", 0.8299, 0.4973, 0.6116], ["N", 0.9999, 0.8308, 0.6111], ["N", 0.9996, 0.3342, 0.61], ["Ga", 0.1656, 0.6673, 0.5678], ["Ga", 0.3325, 0.9997, 0.5676], ["Ga", 0.1663, 0.1661, 0.5678], ["Ga", 0.3324, 0.4989, 0.5672], ["Ga", 0.4993, 0.8334, 0.5671], ["Ga", 0.4995, 0.3333, 0.5678], ["Ga", 0.667, 0.6677, 0.5676], ["Ga", 0.8332, 0.9996, 0.5672], ["Ga", 0.6657, 0.1663, 0.5673], ["Ga", 0.8332, 0.4995, 0.5677], ["Ga", 0.0008, 0.8333, 0.5676], ["Ga", 0.0007, 0.334, 0.5671], ["N", 0.0, 0.5, 0.5531], ["N", 0.1667, 0.8333, 0.5531], ["N", 0.0, 0.0, 0.5531], ["N", 0.1667, 0.3333, 0.5531], ["N", 0.3333, 0.6667, 0.5531], ["N", 0.3333, 0.1667, 0.5531], ["N", 0.5, 0.5, 0.5531], ["N", 0.6667, 0.8333, 0.5531], ["N", 0.5, 0.0, 0.5531], ["N", 0.6667, 0.3333, 0.5531], ["N", 0.8333, 0.6667, 0.5531], ["N", 0.8333, 0.1667, 0.5531], ["Ga", 0.0, 0.5, 0.5095], ["Ga", 0.1667, 0.8333, 0.5095], ["Ga", 0.0, 0.0, 0.5095], ["Ga", 0.1667, 0.3333, 0.5095], ["Ga", 0.3333, 0.6667, 0.5095], ["Ga", 0.3333, 0.1667, 0.5095], ["Ga", 0.5, 0.5, 0.5095], ["Ga", 0.6667, 0.8333, 0.5095], ["Ga", 0.5, 0.0, 0.5095], ["Ga", 0.6667, 0.3333, 0.5095], ["Ga", 0.8333, 0.6667, 0.5095], ["Ga", 0.8333, 0.1667, 0.5095], ["N", 0.1667, 0.6667, 0.4953], ["N", 0.3333, 1.0, 0.4953], ["N", 0.1667, 0.1667, 0.4953], ["N", 0.3333, 0.5, 0.4953], ["N", 0.5, 0.8333, 0.4953], ["N", 0.5, 0.3333, 0.4953], ["N", 0.6667, 0.6667, 0.4953], ["N", 0.8333, 1.0, 0.4953], ["N", 0.6667, 0.1667, 0.4953], ["N", 0.8333, 0.5, 0.4953], ["N", 0.0, 0.8333, 0.4953], ["N", 1.0, 0.3333, 0.4953], ["Ga", 0.1667, 0.6667, 0.4516], ["Ga", 0.3333, 1.0, 0.4516], ["Ga", 0.1667, 0.1667, 0.4516], ["Ga", 0.3333, 0.5, 0.4516], ["Ga", 0.5, 0.8333, 0.4516], ["Ga", 0.5, 0.3333, 0.4516], ["Ga", 0.6667, 0.6667, 0.4516], ["Ga", 0.8333, 1.0, 0.4516], ["Ga", 0.6667, 0.1667, 0.4516], ["Ga", 0.8333, 0.5, 0.4516], ["Ga", 0.0, 0.8333, 0.4516], ["Ga", 1.0, 0.3333, 0.4516], ["N", 0.0, 0.5, 0.4374], ["N", 0.1667, 0.8333, 0.4374], ["N", 0.0, 0.0, 0.4374], ["N", 0.1667, 0.3333, 0.4374], ["N", 0.3333, 0.6667, 0.4374], ["N", 0.3333, 0.1667, 0.4374], ["N", 0.5, 0.5, 0.4374], ["N", 0.6667, 0.8333, 0.4374], ["N", 0.5, 0.0, 0.4374], ["N", 0.6667, 0.3333, 0.4374], ["N", 0.8333, 0.6667, 0.4374], ["N", 0.8333, 0.1667, 0.4374], ["Ga", 0.0, 0.5, 0.3938], ["Ga", 0.1667, 0.8333, 0.3938], ["Ga", 0.0, 0.0, 0.3938], ["Ga", 0.1667, 0.3333, 0.3938], ["Ga", 0.3333, 0.6667, 0.3938], ["Ga", 0.3333, 0.1667, 0.3938], ["Ga", 0.5, 0.5, 0.3938], ["Ga", 0.6667, 0.8333, 0.3938], ["Ga", 0.5, 0.0, 0.3938], ["Ga", 0.6667, 0.3333, 0.3938], ["Ga", 0.8333, 0.6667, 0.3938], ["Ga", 0.8333, 0.1667, 0.3938], ["N", 0.1667, 0.6667, 0.3795], ["N", 0.3333, 1.0, 0.3795], ["N", 0.1667, 0.1667, 0.3795], ["N", 0.3333, 0.5, 0.3795], ["N", 0.5, 0.8333, 0.3795], ["N", 0.5, 0.3333, 0.3795], ["N", 0.6667, 0.6667, 0.3795], ["N", 0.8333, 1.0, 0.3795], ["N", 0.6667, 0.1667, 0.3795], ["N", 0.8333, 0.5, 0.3795], ["N", 0.0, 0.8333, 0.3795], ["N", 1.0, 0.3333, 0.3795], ["H", 0.3333, 1.0, 0.3568], ["H", 0.1667, 0.1667, 0.3568], ["H", 0.3333, 0.5, 0.3568], ["H", 0.5, 0.8333, 0.3568], ["H", 0.6667, 0.6667, 0.3568], ["H", 0.6667, 0.1667, 0.3568], ["H", 0.8333, 0.5, 0.3568], ["H", 0.0, 0.8333, 0.3568], ["H", 1.0, 0.3333, 0.3568], ["Ga", 0.0028, 0.5011, 0.9993], ["Ga", 0.173, 0.8357, 0.0005], ["Ga", 0.0093, 0.999, 0.9999], ["Ga", 0.1699, 0.333, 0.9982], ["Ga", 0.3338, 0.6674, 0.998], ["Ga", 0.3369, 0.1711, 0.9989], ["Ga", 0.5008, 0.5023, 0.0009], ["Ga", 0.6633, 0.829, 0.002], ["Ga", 0.5086, 0.0042, 0.9983], ["Ga", 0.6692, 0.3339, 0.0013], ["Ga", 0.8399, 0.6699, 0.0026], ["Ga", 0.8374, 0.1693, 0.0017], ["N", 0.1695, 0.667, 0.0139], ["N", 0.3397, 0.0053, 0.0133], ["N", 0.1713, 0.1697, 0.014], ["N", 0.3343, 0.5015, 0.0138], ["N", 0.4982, 0.8335, 0.0141], ["N", 0.5019, 0.336, 0.0142], ["N", 0.6689, 0.6652, 0.0151], ["N", 0.8359, 0.9982, 0.0138], ["N", 0.6706, 0.1684, 0.0151], ["N", 0.8376, 0.5003, 0.015], ["N", 0.0073, 0.8345, 0.0156], ["N", 0.0063, 0.3363, 0.0139], ["Ga", 0.1672, 0.6666, 0.0574], ["Ga", 0.3346, 0.0012, 0.0571], ["Ga", 0.1676, 0.1676, 0.0574], ["Ga", 0.3329, 0.5003, 0.0573], ["Ga", 0.4987, 0.8333, 0.0575], ["Ga", 0.4998, 0.3334, 0.0577], ["Ga", 0.6667, 0.6661, 0.0584], ["Ga", 0.834, 0.9998, 0.0575], ["Ga", 0.6666, 0.1664, 0.058], ["Ga", 0.8343, 0.4997, 0.058], ["Ga", 0.0015, 0.834, 0.0583], ["Ga", 0.0017, 0.3344, 0.0575], ["N", 0.0, 0.5, 0.0721], ["N", 0.1667, 0.8333, 0.0721], ["N", 0.0, 0.0, 0.0721], ["N", 0.1667, 0.3333, 0.0721], ["N", 0.3333, 0.6667, 0.0721], ["N", 0.3333, 0.1667, 0.0721], ["N", 0.5, 0.5, 0.0721], ["N", 0.6667, 0.8333, 0.0721], ["N", 0.5, 0.0, 0.0721], ["N", 0.6667, 0.3333, 0.0721], ["N", 0.8333, 0.6667, 0.0721], ["N", 0.8333, 0.1667, 0.0721], ["Ga", 0.0, 0.5, 0.1158], ["Ga", 0.1667, 0.8333, 0.1158], ["Ga", 0.0, 0.0, 0.1158], ["Ga", 0.1667, 0.3333, 0.1158], ["Ga", 0.3333, 0.6667, 0.1158], ["Ga", 0.3333, 0.1667, 0.1158], ["Ga", 0.5, 0.5, 0.1158], ["Ga", 0.6667, 0.8333, 0.1158], ["Ga", 0.5, 0.0, 0.1158], ["Ga", 0.6667, 0.3333, 0.1158], ["Ga", 0.8333, 0.6667, 0.1158], ["Ga", 0.8333, 0.1667, 0.1158], ["N", 0.1667, 0.6667, 0.13], ["N", 0.3333, 1.0, 0.13], ["N", 0.1667, 0.1667, 0.13], ["N", 0.3333, 0.5, 0.13], ["N", 0.5, 0.8333, 0.13], ["N", 0.5, 0.3333, 0.13], ["N", 0.6667, 0.6667, 0.13], ["N", 0.8333, 1.0, 0.13], ["N", 0.6667, 0.1667, 0.13], ["N", 0.8333, 0.5, 0.13], ["N", 0.0, 0.8333, 0.13], ["N", 1.0, 0.3333, 0.13], ["Ga", 0.1667, 0.6667, 0.1736], ["Ga", 0.3333, 1.0, 0.1736], ["Ga", 0.1667, 0.1667, 0.1736], ["Ga", 0.3333, 0.5, 0.1736], ["Ga", 0.5, 0.8333, 0.1736], ["Ga", 0.5, 0.3333, 0.1736], ["Ga", 0.6667, 0.6667, 0.1736], ["Ga", 0.8333, 1.0, 0.1736], ["Ga", 0.6667, 0.1667, 0.1736], ["Ga", 0.8333, 0.5, 0.1736], ["Ga", 0.0, 0.8333, 0.1736], ["Ga", 1.0, 0.3333, 0.1736], ["N", 0.0, 0.5, 0.1879], ["N", 0.1667, 0.8333, 0.1879], ["N", 0.0, 0.0, 0.1879], ["N", 0.1667, 0.3333, 0.1879], ["N", 0.3333, 0.6667, 0.1879], ["N", 0.3333, 0.1667, 0.1879], ["N", 0.5, 0.5, 0.1879], ["N", 0.6667, 0.8333, 0.1879], ["N", 0.5, 0.0, 0.1879], ["N", 0.6667, 0.3333, 0.1879], ["N", 0.8333, 0.6667, 0.1879], ["N", 0.8333, 0.1667, 0.1879], ["Ga", 0.0, 0.5, 0.2315], ["Ga", 0.1667, 0.8333, 0.2315], ["Ga", 0.0, 0.0, 0.2315], ["Ga", 0.1667, 0.3333, 0.2315], ["Ga", 0.3333, 0.6667, 0.2315], ["Ga", 0.3333, 0.1667, 0.2315], ["Ga", 0.5, 0.5, 0.2315], ["Ga", 0.6667, 0.8333, 0.2315], ["Ga", 0.5, 0.0, 0.2315], ["Ga", 0.6667, 0.3333, 0.2315], ["Ga", 0.8333, 0.6667, 0.2315], ["Ga", 0.8333, 0.1667, 0.2315], ["N", 0.1667, 0.6667, 0.2458], ["N", 0.3333, 1.0, 0.2458], ["N", 0.1667, 0.1667, 0.2458], ["N", 0.3333, 0.5, 0.2458], ["N", 0.5, 0.8333, 0.2458], ["N", 0.5, 0.3333, 0.2458], ["N", 0.6667, 0.6667, 0.2458], ["N", 0.8333, 1.0, 0.2458], ["N", 0.6667, 0.1667, 0.2458], ["N", 0.8333, 0.5, 0.2458], ["N", 0.0, 0.8333, 0.2458], ["N", 1.0, 0.3333, 0.2458], ["H", 0.3333, 1.0, 0.2685], ["H", 0.1667, 0.1667, 0.2685], ["H", 0.3333, 0.5, 0.2685], ["H", 0.5, 0.8333, 0.2685], ["H", 0.6667, 0.6667, 0.2685], ["H", 0.6667, 0.1667, 0.2685], ["H", 0.8333, 0.5, 0.2685], ["H", 0.0, 0.8333, 0.2685], ["H", 1.0, 0.3333, 0.2685], ["Sc", 0.0955, 0.6604, 0.7525], ["O", 0.5145, 0.3732, 0.9027], ["O", 0.4195, 0.2306, 0.7286], ["Lu", 0.8388, 0.501, 0.6941], ["O", 0.3474, 0.5062, 0.9054], ["O", 0.2468, 0.729, 0.7839], ["O", 0.0798, 0.4766, 0.7645], ["O", 0.1879, 0.8376, 0.9592], ["O", 0.8362, 0.6666, 0.6665], ["O", 0.6741, 0.343, 0.9607], ["Sc", 0.3513, 0.6293, 0.8688], ["Lu", 0.157, 0.4869, 0.6904], ["O", 0.4958, 0.9823, 0.7217], ["O", 0.5306, 0.0925, 0.8373], ["Lu", 0.412, 0.4482, 0.8133], ["O", 0.5596, 0.1119, 0.7772], ["Lu", 0.7302, 0.1966, 0.8157], ["Lu", 0.6231, 0.3229, 0.7594], ["O", 0.8321, 0.1658, 0.6636], ["O", 0.8075, 0.3869, 0.7876], ["O", 0.1768, 0.8643, 0.6686], ["O", 0.3453, 0.1723, 0.667], ["Lu", 0.5189, 0.2275, 0.8697], ["O", 0.3736, 0.0042, 0.8897], ["Lu", 0.672, 0.143, 0.6917], ["Lu", 0.9253, 0.4623, 0.8733], ["O", 0.8416, 0.805, 0.7232], ["O", 0.4975, 0.79, 0.8956], ["O", 0.8385, 0.4954, 0.9116], ["Lu", 0.19, 0.8093, 0.8657], ["O", 0.1407, 0.3115, 0.6662], ["O", 0.1323, 0.1056, 0.7818], ["Lu", 0.9816, 0.8983, 0.762], ["O", 0.6735, 0.1749, 0.8911], ["O", 0.087, 0.2825, 0.725], ["Lu", 0.9093, 0.2774, 0.7511], ["O", 0.837, 0.9844, 0.9002], ["O", 0.2207, 0.9346, 0.8261], ["Lu", 0.8292, 0.5868, 0.8126], ["O", 0.9906, 0.4828, 0.6671], ["Lu", 0.6822, 0.514, 0.9374], ["O", 0.7183, 0.0097, 0.8446], ["Lu", 0.1818, 0.0962, 0.8272], ["O", 0.6509, 0.8147, 0.961], ["Sc", 0.5449, 0.9699, 0.8743], ["Sc", 0.8941, 0.8545, 0.8817], ["Lu", 0.8368, 0.9866, 0.9456], ["O", 0.0161, 0.0447, 0.8557], ["O", 0.7872, 0.8131, 0.7843], ["Lu", 0.3514, 0.0111, 0.9378], ["O", 0.6603, 0.5087, 0.7193], ["O", 0.5323, 0.8236, 0.785], ["Lu", 0.9086, 0.1513, 0.8703], ["O", 0.8505, 0.6698, 0.9619], ["O", 0.1595, 0.6157, 0.8892], ["Lu", 0.6804, 0.7046, 0.6882], ["O", 0.6344, 0.8404, 0.6659], ["O", 0.8052, 0.1149, 0.7816], ["O", 0.3116, 0.6408, 0.6638], ["O", 0.54, 0.7127, 0.7258], ["O", 0.7163, 0.6873, 0.9057], ["Lu", 0.3272, 0.0236, 0.6991], ["Lu", 0.3573, 0.6417, 0.7608], ["Lu", 0.1549, 0.4804, 0.9295], ["O", 0.9718, 0.3251, 0.9021], ["Sc", 0.4986, 0.6898, 0.933], ["O", 0.7905, 0.0846, 0.7216], ["O", 0.0166, 0.6181, 0.8375], ["O", 0.1907, 0.3406, 0.9566], ["O", 0.3453, 0.1845, 0.9568], ["O", 0.483, 0.9945, 0.6662], ["Lu", 0.2363, 0.2378, 0.7462], ["O", 0.5203, 0.0227, 0.9578], ["Lu", 0.7844, 0.2797, 0.932], ["O", 0.136, 0.994, 0.7226], ["Lu", 0.0859, 0.5008, 0.8122], ["O", 0.378, 0.8074, 0.8466], ["O", 0.3537, 0.444, 0.7667], ["Lu", 0.4497, 0.8015, 0.693], ["O", 0.0102, 0.9884, 0.9598], ["Sc", 0.3534, 0.348, 0.934], ["O", 0.521, 0.6255, 0.8421], ["O", 0.3779, 0.2737, 0.8382], ["Lu", 0.6643, 0.6527, 0.7536], ["Lu", 0.3926, 0.9234, 0.8069], ["O", 0.7667, 0.3205, 0.7249], ["O", 0.6185, 0.4935, 0.7873], ["Lu", 0.6787, 0.8251, 0.8218], ["Lu", 0.9663, 0.1289, 0.69], ["O", 0.6592, 0.325, 0.6678], ["O", 0.9686, 0.9664, 0.6659], ["O", 0.9315, 0.3205, 0.8384], ["O", 0.7989, 0.7302, 0.8446], ["Sc", 0.0073, 0.8341, 0.6925], ["O", 0.4997, 0.5076, 0.9582], ["O", 0.9725, 0.7129, 0.7762], ["O", 0.5115, 0.5238, 0.6657], ["O", 0.0097, 0.505, 0.9575], ["Lu", 0.6282, 0.5536, 0.8708], ["Lu", 0.0114, 0.6891, 0.9352], ["O", 0.2546, 0.4929, 0.8293], ["O", 0.8438, 0.1692, 0.9608], ["O", 0.7119, 0.4269, 0.8505], ["O", 0.041, 0.8138, 0.8953], ["Sc", 0.6335, 0.9922, 0.7563], ["Lu", 0.4999, 0.3556, 0.6883], ["O", 0.3312, 0.6532, 0.9566], ["O", 0.2633, 0.6649, 0.7223], ["O", 0.0056, 0.6695, 0.7149]]}, "definitions": "The barrier for holes is the channel's valence edge less the insulator's, and that for electrons is the insulator's conduction edge less the channel's. By our own rule, the glass's valence edge passes over one filled level for every 20 anions, which in oxides usually puts it 0.2 to 0.7 eV under the highest, and with nitrogen can put it further. Its conduction edge passes over up to as many empty levels that are spread over fewer than ten atoms.", "run_times": ["r²SCAN and HSE06 on the channel's crystal (4 atoms): 11 s on 16 vCPUs (Intel Xeon).", "melt, quench and vibrations of the glass with PET-MAD, 6 runs (100 atoms): 2,195 to 3,966 s each on 4 vCPUs (AMD EPYC).", "r²SCAN relaxation of the glass in the DFT code, 6 runs (100 atoms): 201 to 616 s each on 16 vCPUs (AMD EPYC, Intel Xeon).", "levels of the glass in the DFT code, once with HSE06 and twice with dielectric-dependent PBE0, 6 runs (100 atoms): 675 to 823 s each on 16 vCPUs (Intel Xeon).", "melt and quench of the insulator on the channel with PET-MAD, 10 runs (277 atoms): 797 to 1,746 s each on 16 vCPUs (AMD EPYC, Intel Xeon).", "r²SCAN relaxation of the stack in the DFT code, 10 runs (367 atoms): 353 to 829 s each on 16 vCPUs (AMD EPYC, Intel Xeon)."]}